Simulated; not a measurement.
{"formula": "GaAl2As3", "space_group": "Cc", "property": "point defect", "of": {"defect": "C on As's site", "site": ["As", "4a", 0.3749, 0.2501, 0.6251]}, "method": {"name": "r²SCAN supercell at one k-point, searched from several starting structures in PBEsol, corrected for its size, and set against HSE06's band edges", "program": "VASP 6.6.1, with our DFT code for the band edges and the permittivity, and pydefect 0.10.1 for the correction", "known_error": "Twenty-four acceptors' levels were 0.26 eV from measured ones on average, and mostly too deep; formation energies were 0.5 eV off for Schottky and Frenkel pairs, nearly all in halides, and a like calculation of neutral oxygen vacancies was 0.8 eV off."}, "notes": ["Charges from +1 to −1 were calculated, in a supercell of 48 atoms whose images lie 10.6 Å apart. There, at one mean-value k-point, away from Γ, VASP relaxed twelve defect structures with PBEsol, and then, with r²SCAN, the best at each charge that the defect held. A relaxation stops, often at its first step in the second functional, once it is predicted to gain under 4 meV more in the first or 8 meV in the second, and that gain is counted. One that runs out of steps may have up to 50 meV left. The size correction (after Kumagai and Oba) uses a static permittivity of 11.2. Of three sites it is on the one that is lowest at a charge of −1, by 0.02 and 0.21 eV in PBEsol. Its other charges were started only there, and on another site its levels may differ.", "Only the nearest neighbours are listed, so longer bonds may be left out.", "The remaining notes are on the crystal's structure and ground state.", "The gap in r²SCAN is typically 20 to 30% too narrow, by our tests."], "caution": "Some of these results are doubtful; see the notes after them.", "structure": {"cell": {"a": 6.948, "b": 12.043, "c": 6.948, "beta": 109.41}, "sites": [["Ga", "4a", 0, 0.0831, 0], ["Al", "4a", 0.0001, 0.2499, 0.4999], ["Al", "4a", 0.4993, 0.0834, 0.4999], ["As", "4a", 0.3745, 0.4166, 0.1248], ["As", "4a", 0.3749, 0.2501, 0.6251], ["As", "4a", 0.3752, 0.0834, 0.125]], "relaxed_in": "r²SCAN", "starting_structure": "a calculated one from the Alexandria database"}, "values": {"host_band_gap_eV": 2.08, "stable_charges": [0, -1], "transition_levels": [{"charges": "0/-1", "above_valence_band_eV": 0.05, "below_conduction_band_eV": 2.03, "kind": "shallow acceptor"}], "formation_energy_with_fermi_level_at_valence_band_top_eV": {"0": 2.04, "-1": 2.09}, "formation_energy_with_fermi_level_in_mid_gap_eV": 1.05, "growth_for_these_energies": {"favours_the_defect": "most", "chemical_potentials_from_elements_at_0_K_eV": {"C": 0.0, "As": -0.87}, "in_equilibrium_with": ["elemental C", "solid AlAs from the Materials Project", "solid Al₄C₃ from the Materials Project"]}}, "ground_state": {"method": "r²SCAN", "program": "our DFT code", "energy_above_hull_meV_per_atom": 3, "magnetic_order": "none"}, "notes_on_the_results": {"notes": ["Aligned by the mean electrostatic potential, HSE06's valence-band top lies 0.21 eV below r²SCAN's, and its conduction-band bottom 0.08 eV above r²SCAN's, whose gap is 1.79 eV with the supercell's settings. Unless it is said below, a deep level stays put while those edges move, so its depth changes by that edge's shift.", "The level (0/−1) is shallow: no deeper state of its hole was found by a search that began in PBEsol, and a hydrogen-like model with a calculated band mass of 0.44 free-electron masses binds it by roughly 0.048 eV.", "At a charge of −1, it has 3 Al at 2.02 Å and 1 Ga at 2.07 Å, where As had 1 Ga at 2.46 Å and 3 Al at 2.46 Å.", "These energies put the crystal 3 meV per atom above its competing phases of other formulas, which is within the functional's error, so it is taken as level with them, which narrows the chemical potentials' range or fixes them.", "With the Fermi level at the valence-band top, the formation energy is 4.05 eV at a charge of +1. By these runs that charge is never stable, and in a larger cell the defect may not keep it."]}, "run_times": {"this_property": ["Our DFT code, r²SCAN single point (12 atoms, 36 k-points): 12 s on 4 vCPUs (AMD EPYC).", "Our DFT code, HSE06 single point with band energies (12 atoms, 36 k-points, bands at 1 k-point): 69 s on 16 vCPUs (AMD EPYC).", "Our DFT code, r²SCAN single point with band energies (12 atoms, 80 k-points, bands at 4 k-points): 15 s on 4 vCPUs (AMD EPYC).", "Our DFT code, r²SCAN DFPT Γ-point phonons, permittivity and Born charges with their ground state (12 atoms, 4×4×4 k-mesh, 6×6×6 k-mesh for the density and further k-points of its own for the field's response): 83 s on 16 vCPUs (AMD EPYC).", "pydefect, finite-size charge corrections, 11 runs: 2 s each on 4 vCPUs, summing to 22 s.", "Its runs, timed or not, include those on the perfect crystal, and any on an element, but not those behind its hull of competing phases."]}}